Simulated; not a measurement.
{"formula": "Al2AsP", "space_group": "P-4m2", "property": "point defect", "of": {"defect": "As vacancy"}, "method": {"name": "DD-RSH-CAM supercell at one k-point, with the atoms held where r²SCAN left them after a search in PBEsol, and corrected for its size", "program": "VASP 6.6.1, with our DFT code for the band gap and the permittivities, and pydefect 0.10.1 for the correction", "known_error": "Seven anion vacancies' levels were 0.2 eV from measured ones on average."}, "notes": ["Charges from +3 to −3 were calculated, in a supercell of 48 atoms whose images lie 10.4 Å apart. There, at one mean-value k-point, away from Γ, VASP relaxed 19 defect structures with PBEsol, and then, with r²SCAN, the best at each charge that the defect held. A relaxation stops, often at its first step in the second functional, once it is predicted to gain under 4 meV more in the first or 8 meV in the second, and that gain is counted. One that runs out of steps may have up to 50 meV left. The size correction (after Kumagai and Oba) uses a static permittivity of 9.8 to 9.9 by axis.", "The remaining notes are on the crystal's structure and ground state.", "The gap in r²SCAN is typically 20 to 30% too narrow, by our tests."], "caution": "Some of these results are doubtful; see the notes after them.", "structure": {"cell": {"a": 3.943, "c": 5.578}, "sites": [["Al", "2g", 0, 0.5, 0.2581], ["As", "1a", 0, 0, 0], ["P", "1c", 0.5, 0.5, 0.5]], "relaxed_in": "r²SCAN", "starting_structure": "a calculated one, made by putting other elements into a structure from the Materials Project or the Crystallography Open Database and relaxing it with the learned potential PET-OMat"}, "values": {"host_band_gap_eV": 2.11, "stable_charges": [3, 1, -1], "further_charges_may_be_stable": true, "transition_levels": [{"charges": "+3/+1", "above_valence_band_eV": 0.45, "below_conduction_band_eV": 1.67}, {"charges": "+1/-1", "above_valence_band_eV": 1.49, "below_conduction_band_eV": 0.63}]}, "ground_state": {"method": "r²SCAN", "program": "our DFT code", "energy_above_hull_meV_per_atom": 7, "magnetic_order": "none"}, "notes_on_the_results": {"notes": ["VASP then ran DD-RSH-CAM on five of the defect's structures and on the perfect cell, with the atoms held. Those are the states that were stable in r²SCAN or might become so, and the hybrid hasn't tested any other charge. The valence-band top is the perfect cell's highest level, moved by r²SCAN's step from its k-point to the true top, and the gap of 2.1 eV is DD-RSH-CAM's by our DFT code. DD-RSH-CAM's share of exact exchange falls from 100% at short range to 13% at long range, which is the inverse of the crystal's electronic permittivity, and is half way between at 0.4 Å.", "As the Fermi level rises through the gap, the defect's charge goes from +3 to +1, then −1. (+3/+1) lies 0.45 eV above the valence-band top and 1.67 eV below the conduction-band bottom. It takes more than one electron at once, but there the charge +2 lies 0.05 eV higher, so near that a negative U isn't shown. (+1/−1) lies 1.49 eV above the valence-band top and 0.63 eV below the conduction-band bottom. It takes more than one electron at once, but there the charge 0 lies 0.01 eV higher, so near that a negative U isn't shown.", "Counting from the valence-band top, the study from r²SCAN's energies, in HSE06's gap of 1.9 eV, has (+3/+1) at 0.25 eV; (+1/0) at 1.31 eV; (0/−1) at 1.41 eV. That puts (+3/+1) 1.66 eV, (+1/0) 0.61 eV and (0/−1) 0.50 eV below HSE06's conduction-band bottom.", "At a charge of +3, its 4 nearest Al (at first 2.44 Å away) move about 0.5 Å outwards. At a charge of +1, its 4 nearest Al (at first 2.44 Å away) move about 0.05 Å inwards. At a charge of −1, its 4 nearest Al (at first 2.44 Å away) move about 0.3 Å inwards.", "Another form of this crystal is 3 meV per atom lower, so this one may be unstable to a distortion that this supercell can't hold."]}, "run_times": {"this_property": ["Our DFT code, r²SCAN DFPT permittivity and Born charges with their ground state (4 atoms, 245 k-points, 700-point k-mesh for the density and further k-points of its own for the field's response): 4 s on one H100 GPU.", "Our DFT code, RPA@r²SCAN dielectric matrix at one q-point with its ground state (4 atoms, 4 k-points, 779 empty bands, 150 eV screening cutoff): 6 s on 4 vCPUs (AMD EPYC).", "Our DFT code, DD-RSH-CAM single point (4 atoms, 108 k-points): 12 s on 16 vCPUs (AMD EPYC).", "Our DFT code, r²SCAN single point (4 atoms, 96 k-points): 5 s on 4 vCPUs (AMD EPYC).", "Our DFT code, HSE06 single point (4 atoms, 108 k-points): 10 s on 16 vCPUs (AMD EPYC).", "Our DFT code, r²SCAN single point with band energies (4 atoms, 216 k-points, bands at 4 k-points): 6 s on 4 vCPUs (AMD EPYC).", "Our DFT code, r²SCAN DFPT Γ-point phonons, permittivity and Born charges with their ground state (4 atoms, 245 k-points, 700-point k-mesh for the density and further k-points of its own for the field's response): 57 s on 4 vCPUs (AMD EPYC).", "pydefect, finite-size charge corrections, 27 runs: 2 to 3 s each on 4 vCPUs (AMD EPYC), summing to 63 s.", "Its runs, timed or not, include those on the perfect crystal, and the semilocal search for the defect's structures."]}}